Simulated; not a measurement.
{"film": "amorphous In–Ta oxide (In:Ta = 5:1)", "defect": "one added H", "series": "Added H atoms in amorphous In–Ta oxide (In:Ta = 5:1), from site to site", "method": "Plane-wave PAW DFT in our DFT code, at the one k-point (¼, ¼, ¼) and at the film's own fixed lattice. r²SCAN found the structures, with the middle of a smooth cutoff at 330 eV in the searches and then at 540 eV. HSE06, DD-PBE0 and HISS are single points at those structures, at 510 eV. DD-PBE0 has 1/ε∞ = 0.243 of exact exchange, by the film's calculated ε∞, and HISS is a double range-separated hybrid. An even number of electrons was relaxed without spin, and then tested for a lower magnetic state in r²SCAN, but in the hybrids' single points only at saddles with a narrow gap, and where Ta has about a fifth or more of r²SCAN's highest filled level. \"HSE06, relaxed\" is no single point, but has each structure converged again in HSE06. At each charge DFT relaxed starting structures about the site, and for a full shell that stayed there a learned potential proposed more. The lowest form at the site was taken, which needn't be the lowest in the cell. Where hops were searched, it then settled, step by step, into any lower minimum that it reaches with its electrons kept, either over less than 0.2 eV or, if that minimum is no hop away, by a way no higher than its lowest hop. Values are for the settled form unless they say otherwise. No search was made for single electrons on one or two Ta ions, which r²SCAN may not hold. H was searched throughout one sphere, of radius 3.5 Å about an O, so its forms lie at different places. At +1 it's a hydroxyl. At −1 it was searched as H⁻ on metal, and separately as a hydroxyl beside two electrons that metals trap within 4.2 Å of the H, and a level takes the lower of those in each method unless it says otherwise. That second search mostly began by drawing two metals together as the O between them made way, or by making room for a lone pair on any Sn, Sb or Ge. It had no learned potential, hops or settling, so how fast its form arises is unknown, and charge 0 wasn't started from it. A formation energy has the Fermi level at the conduction edge, counts O from ½O₂ and H from ½H₂ at rest, and has Kumagai and Oba's correction for a charge's images. A level (q/q′) is the Fermi level at which those charges tie. Levels are counted from the same method's conduction edge in the perfect cell, with its atoms at rest, so a negative one is in the gap and a positive one in the band. That edge is at Γ, from a 2×2×2 mesh. Electrons that spread over more than a quarter of the atoms are the band's, and give no value. Atoms' shares and charges, lengths and harmonic wavenumbers are r²SCAN's. A free energy adds the ideal gas and three modes for each atom that comes or goes, and no other change in the film's vibrations or edges. To see whether the glass itself had relaxed, each full shell's form was undone, with any missing O put back in the best of up to 25 holes. A form one hop away wasn't, and may include such a gain. It's the end of one of the lowest few hops, and others may end lower. A metal counts as bonded to O and to H within 2.65 and 2.45 Å for In and 2.6 and 2.3 Å for Ta. A bond to O is broken or made if it passes that by 0.15 Å on both sides. Coordinates are in Å from the O, the vacant site, the H or the middle of two H.", "film's_making": "The film is modelled by 6 cubic and periodic cells of 160 atoms, with no surface and no hydrogen of their own. They're fully oxidised (In at +3, Ta at +5), so no cation dopes them, and they have no carriers. A learned potential cooled each from a melt, at 30 K/ps from 1,900 to 700 K, at no pressure. Its cations began mixed at random, and cells so small can't show whether they would separate. r²SCAN relaxed the cells to zero pressure, though a cube keeps a shear stress, mostly of 1 to 2 GPa, and aged them: it put a vacancy (neutral, and +2) or a proton at each O, or a hydride beside each metal atom, relaxed, undid that and relaxed again, and kept forms that were over 0.04 eV lower with no O–O or metal–metal bond. A wider search can still find lower ones. A sputtered or ALD film isn't made so, and its structure may differ.", "known_errors": "A random sample of defects was repeated, across some tens of amorphous oxides of In or Sn with various other cations. At the same structures, 34 r²SCAN levels differed in VASP by 0.03 eV, and 70 formation energies by 0.05 (root mean squares; 2 and 4% of the gap). From each method's conduction edge, 136 levels lay on average 0.53 eV higher in r²SCAN than in the RPA with G₀W₀'s edge, and 0.38 higher in HSE06 (20 and 14% of G₀W₀'s gap). DD-PBE0's and HISS's differed from the RPA's by 2 and 4% of it (root mean squares), though their gaps are 19 and 23% wider. None of those was a one-electron level, or that of a hydroxyl's own search. At 16 sites in ten oxides with other cations than In, Ga and Zn, about 50% more starts were added to r²SCAN's search for a hydroxyl at −1. Fourteen kept their energy within 0.05 eV. One came out 0.09 eV higher, and one 0.74 lower, which lowers its level by about a third of r²SCAN's gap. The following tests are of the same methods in amorphous In–Ga–Zn oxides. At 34 sites r²SCAN's search was repeated with twice the effort and another seed. Of their 60 forms, 49 kept their energy within 0.05 eV. Seven came out lower, by up to 0.4 eV (about 30% of r²SCAN's gap), and four higher, by up to 0.75. Forms in five compositions were relaxed again in cells eight times as large, in r²SCAN at the lower cutoff and with no new search. Some bare vacancies then gave their electrons to the band, and fell by 0.4 to 1.5 eV (30% of r²SCAN's gap or more), so the small cell can hold forms that a film wouldn't. They were all three neutral ones whose filled level lay within 0.3 eV of the conduction edge, three of 13 from there to 0.7, and seven of nine at +1 within 0.6, but none of 13 deeper forms. With electrons kept at the defect, 39 levels moved by 0.05 eV (root mean square; 4% of that gap), and 81 formation energies by 0.06, but 20 others, in which more than five atoms move over 0.5 Å, by 0.18 (15%). Those tests were made before the hydroxyl was searched at −1. With about twice the starts its energy stayed within 0.05 eV at 17 of 24 sites, fell at six, by up to 0.3 eV (about 25% of r²SCAN's gap), and rose at one, by 0.4. A site then also starts from the whole cell's other minima, which lowered about one in eight, by a median of 0.3 eV and up to 1.2. Others may be missed by as much. In cells eight times as large, 20 forms with two electrons trapped beside one H were relaxed again too. Five of the nine whose filled level lay over r²SCAN's conduction edge or within 0.3 eV of it gave them to the band, but none of 11 deeper ones. With their electrons kept, their levels moved by 0.05 eV (root mean square; 3% of r²SCAN's gap). With the hydroxyl, 13 r²SCAN levels differed in VASP by 0.02 eV (2% of the gap), and 11 lay on average 0.57 eV over the RPA's, HSE06's 0.36 over, DD-PBE0's 0.04 under and HISS's 0.06 over (19, 12, 1 and 2% of G₀W₀'s gap). The correction for images puts its whole charge at the H, which by a model of two point charges lowers its level by about 0.02 eV.", "lab_check": "Nothing that this method gives for defects in this film has been checked against measurements. Against six measured amorphous oxides with Sn or Mg, HSE06's gaps were on average 31% too narrow, and HISS's and DD-PBE0's 12 and 15% off (root mean squares). What follows is of the same method in oxides of In, Ga and Zn alone. We found no measured thermodynamic level or formation energy of this defect in an amorphous film, so those and their trends with composition are unchecked. r²SCAN and HSE06 make H a shallow donor in crystalline ZnO, In₂O₃ and β-Ga₂O₃, as H or muonium is observed to be, while DD-PBE0 and HISS put its (+1/−1) level 0.3 eV under β-Ga₂O₃'s conduction edge. In dense amorphous InGaZnO₄ each method makes the lowest H⁺ stabler than the lowest H⁻ up to the conduction edge, in all eight cells, and in HSE06 no neutral atom was stable at any of 58 sites, as measured carriers and muons imply. A hydroxyl beside two trapped electrons, which was searched after that check, is stabler than the cell's lowest H⁺ at the edge in one of them in DD-PBE0 and HISS, and in none in r²SCAN or HSE06. With no bar set, H⁻'s filled level there (at the 50 or so sites where it stood out from the valence band) was on average 27% shallower in HSE06 than a measured state that grows with H but may be OH's, and 3 to 6% deeper in HISS and DD-PBE0. Five of hydrogen's harmonic wavenumbers in crystalline ZnO and In₂O₃ were 5.3% from measured ones in r²SCAN (root mean square, with the stretches' anharmonicity taken out), which just misses our bar of 5%. HSE06's gap of amorphous InGaZnO₄ is 21% under measured ones, and DD-PBE0's and HISS's are 8 to 9% over.", "cell": {"atoms": "In50 Ta10 O100", "side_Å": 12.8, "film's_density_g/cm³": 7.25}, "site": "cell 4, site 72, an O that was chosen at random, apart from its cell's others", "cell's_gap_eV": {"r²SCAN": 1.68, "HSE06": 2.68, "DD-PBE0": 3.33, "HISS": 3.62, "HSE06, relaxed": 2.74}, "calculated_static_permittivity_in_the_correction": 18.8, "charges": [{"charge": "+1", "starting_structures": "56, of which 17 went to another place or bonding", "hydrogen_is": "a hydroxyl", "hydrogen": [{"nearest_O_Å": 0.983, "next_O_Å": 1.94, "between_those_O_Å": 2.75, "nearest_O's_metals": "In at 2.18 Å (6 O), In at 2.26 Å (6 O), In at 2.40 Å (5 O)", "Bader_charge_e": 0.61}], "from_the_chosen_site_Å": 3.38, "film's_change": {"furthest_move": "O by 0.46 Å", "bonds_made": "1 In–O"}, "atoms_within_3.5_Å_xyz": "H 0.00 0.00 0.00; O 0.41 -0.47 -0.76; O -1.01 -0.44 1.59; O 0.49 2.05 0.32; In -1.43 -1.13 -1.73; In 1.83 -1.68 0.51; In 1.90 1.40 -1.02; O 1.61 -0.24 2.15; O -2.84 -0.05 -0.56; Ta -2.69 0.22 1.34; O 3.07 -0.11 -0.10; In 0.83 2.04 2.51; O -1.24 0.56 -3.08; In -1.11 3.16 -0.41; O -1.79 -2.89 -0.09; Ta 0.25 -1.20 3.20; O 0.82 -2.73 1.98; O -2.52 2.19 0.96", "H's_wavenumbers_cm⁻¹": [3440, 1116, 715], "formation_energy_eV": {"r²SCAN": -0.71, "HSE06": -0.57, "DD-PBE0": -0.27, "HISS": -0.24, "HSE06, relaxed": -0.53}, "of_which_the_images'_correction_in_r²SCAN_eV": 0.08, "to_add_for_a_free_energy_eV": {"for its H, against 0.05 bar of H₂": {"100 °C": 0.44, "250 °C": 0.57}}}, {"charge": "0", "searched_without": "any start from the hydroxyl beside trapped electrons, which with one electron may be a form too, and the lowest", "starting_structures": "2, of which 2 gave electrons to the conduction band", "no_form": "r²SCAN found none here, and the hybrids weren't tried."}, {"charge": "−1", "searched_as": "H⁻ on metal", "starting_structures": "45, of which 15 gave electrons to the conduction band and 3 went to another place or bonding", "hydrogen_is": "H on metal", "hydrogen": [{"nearest_O_Å": 2.233, "its_metals": "In at 1.75 Å (5 O), In at 2.21 Å (6 O)", "Bader_charge_e": -0.37}], "from_the_chosen_site_Å": 2.24, "film's_change": {"furthest_move": "O by 0.32 Å"}, "atoms_within_3.5_Å_xyz": "H 0.00 0.00 0.00; In -1.41 0.98 0.32; In 0.69 -0.04 -2.09; O 1.64 -1.39 -0.58; O -0.24 -2.09 1.36; O -0.85 1.53 -1.85; O 1.94 1.62 0.53; O -2.69 -0.76 -0.02; O -0.35 2.09 1.92; In 2.89 -0.32 0.73; O -1.11 -1.10 -2.72; In -1.96 -2.32 -1.16; Ta 1.04 -3.15 0.45; O -2.34 0.28 2.42; In -2.10 -1.81 2.10", "H's_wavenumbers_cm⁻¹": [1734, 731, 601], "highest_filled_Kohn–Sham_level_with_over_8%_on_H,_where_near_or_over_the_valence_edge_eV": {"r²SCAN": -1.05, "HSE06": -1.84, "DD-PBE0": -2.47, "HISS": -2.58, "HSE06, relaxed": -1.86}, "formation_energy_eV": {"r²SCAN": 1.26, "HSE06": 1.18, "DD-PBE0": 0.88, "HISS": 0.89, "HSE06, relaxed": 1.13}, "of_which_the_images'_correction_in_r²SCAN_eV": 0.06, "to_add_for_a_free_energy_eV": {"for its H, against 0.05 bar of H₂": {"100 °C": 0.3, "250 °C": 0.42}}}, {"charge": "−1", "searched_as": "a hydroxyl beside two trapped electrons", "starting_structures": "82, of which 45 gave electrons to the conduction band, 7 trapped their charge elsewhere in the film and 17 went to another place or bonding", "hydrogen_is": "a hydroxyl", "hydrogen": [{"nearest_O_Å": 0.969, "next_O_Å": 2.11, "between_those_O_Å": 2.65, "nearest_O's_metals": "In at 2.13 Å (5 O), In at 2.21 Å (6 O), In at 2.34 Å (7 O)", "Bader_charge_e": 0.61}], "trapped_electrons": {"of_the_highest_filled_level": "In with 4 O has 20% (and gains 0.65 e), In with 4 O has 13% (and gains 0.37 e)", "closest_of_those_metals": "In–In at 2.79 Å, against 3.97 in the perfect film"}, "from_the_chosen_site_Å": 3.21, "film's_change": {"furthest_move": "In by 1.42 Å", "move_over_0.5_Å": "1 In", "bonds_broken": "1 In–O"}, "atoms_within_3.5_Å_xyz": "H 0.00 0.00 0.00; O 0.04 -0.96 -0.15; O -1.22 1.01 -1.40; In 1.82 -1.44 -1.22; O 1.28 0.69 2.23; In -1.65 -1.14 -1.76; In -0.74 -2.49 1.24; In -0.80 1.12 2.60; O 1.97 0.31 -2.33; O -2.47 -1.98 0.09; O -1.06 -1.07 2.79; O -2.59 0.97 1.55; O 2.15 2.39 0.01; O 3.13 -0.70 0.51; O 0.01 2.90 1.52; O 0.24 -2.29 -2.47; In -3.13 1.50 -0.42", "H's_wavenumbers_cm⁻¹": [3691, 875, 543], "trapped_electrons'_Kohn–Sham_level_eV": {"r²SCAN": -0.32, "HSE06": -0.8, "DD-PBE0": -1.42, "HISS": -1.23, "HSE06, relaxed": -0.9}, "formation_energy_eV": {"r²SCAN": 1.27, "HSE06": 1.08, "DD-PBE0": 0.79, "HISS": 0.9, "HSE06, relaxed": 1.03}, "of_which_the_images'_correction_in_r²SCAN_eV": 0.07, "to_add_for_a_free_energy_eV": {"for its H, against 0.05 bar of H₂": {"100 °C": 0.43}}, "relaxed_at_+1,_in_r²SCAN_at_the_lower_cutoff": {"over_the_form_given_at_+1_eV": 0.64, "film's_furthest_atom_from_its_first_place_Å": 0.42}}], "level_(+1/−1)_from_the_conduction_edge_eV": {"r²SCAN": 0.99, "HSE06": 0.82, "DD-PBE0": 0.53, "HISS": 0.57, "HSE06, relaxed": 0.78}, "that_level_with_each_form_at_−1_eV": {"searched as H⁻ on metal": {"r²SCAN": 0.99, "HSE06": 0.87, "DD-PBE0": 0.57, "HISS": 0.57, "HSE06, relaxed": 0.83}, "searched as a hydroxyl beside two trapped electrons": {"r²SCAN": 0.99, "HSE06": 0.82, "DD-PBE0": 0.53, "HISS": 0.57, "HSE06, relaxed": 0.78}}, "stable_charge_at_the_conduction_edge,_before_any_hop": {"r²SCAN": "+1", "HSE06": "+1", "DD-PBE0": "+1", "HISS": "+1", "HSE06, relaxed": "+1"}, "those_methods_agree_on_it": true, "note_on_the_runs": "A run of rough relaxations has up to four, with the time of all and the steps of the longest.", "run_times": ["rough r²SCAN relaxations of a search, in our DFT code, 55 runs (160 to 161 atoms): 102 to 2,560 s each on 4 vCPUs (AMD EPYC, AMD EPYC 9755, Intel Xeon).", "relaxations with a learned potential, and not DFT, 2 runs (161 atoms): 5 to 10 s each on one shared H100.", "r²SCAN relaxation and single point, in our DFT code, 4 runs (160 to 161 atoms): 280 to 402 s each on 8 vCPUs (AMD EPYC, AMD EPYC 9755, Intel Xeon).", "single points in HSE06, DD-PBE0, HISS, with the search for lower states, in our DFT code, 2 runs (161 atoms): 1,931 to 1,970 s each on 16 vCPUs (Intel Xeon Platinum 8488C).", "HSE06 relaxation and single point, in our DFT code, 2 runs (161 atoms): 446 to 1,253 s each on 16 vCPUs (AMD EPYC, Intel Xeon).", "r²SCAN force constants by finite differences, in our DFT code, 3 runs (161 atoms): 236 to 436 s each on 8 vCPUs (AMD EPYC).", "the molecule H₂ in each method, in our DFT code (2 atoms): 69 s on one H200.", "single points in HSE06, DD-PBE0, HISS, with the search for lower states, in our DFT code, 2 runs (160 to 161 atoms): 43 to 57 s each on one H100.", "HSE06 relaxation and single point, in our DFT code, 2 runs (160 to 161 atoms): 29 to 38 s each on one H100.", "single points in r²SCAN, HSE06, DD-PBE0, HISS, with the search for lower states, in our DFT code (160 atoms): 166 s on one H100.", "single points in HSE06, with the search for lower states, in our DFT code (160 atoms): 59 s on one H100."]}